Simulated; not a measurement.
{"formula": "Gd5Sb3", "space_group": "P6_3/mcm", "property": "electric field gradients and quadrupole couplings", "method": {"name": "r²SCAN+rVV10", "program": "dft", "known_error": "In our tests on 74 crystals, none a known magnet or with a U, 83 quadrupole couplings lay typically 10% from the measured ones, but small ones can be far off, and in four salts with nearly degenerate d orbitals Fe's Mössbauer splittings were mostly 1.6 to 3 times too large."}, "notes": ["The gradients are for atoms at rest. Vzz is the tensor's principal value of largest size. A coupling is the size of eQVzz/h, for the isotope's tabulated quadrupole moment Q (Stone, IAEA, INDC(NDS)-0833, 2021). A site's number counts its element's sites in the structure's order.", "Spin–orbit coupling is left out, which can move the gradients at and beside Gd and Sb. In our tests it moved some heavy elements' by next to nothing, and Bi's in Bi₂Se₃ by over half.", "The gradient at Gd1 and Gd2 is less sure than the known error says: in our tests on three metals, Gd's was 0.4 to 1.6 times the measured one.", "The gradients are those of the magnetic state, whose order, uneven filling of the orbitals or slight distortion can give a site a gradient or an asymmetry that the structure's symmetry forbids. Where it makes a site's atoms differ, the largest is given. An NQR line leaves out the hyperfine field of that order, which would split it."], "caution": "Some of these results are doubtful; see the notes after them.", "structure": {"cell": {"a": 9.074, "c": 6.347}, "sites": [["Gd", "4d", "1/3", "2/3", 0], ["Gd", "6g", 0.2513, 0, 0.25], ["Sb", "6g", 0.6132, 0, 0.25]], "relaxed_in": "r²SCAN+rVV10", "starting_structure": "a calculated one from the Open Quantum Materials Database"}, "values": {"sites": {"Gd1": {"Vzz_1e21_V_per_m2": 3.6, "asymmetry": 0.0, "isotope": "155Gd", "quadrupole_coupling_size_MHz": 111, "highest_NQR_line_MHz": 55.3}, "Gd2": {"Vzz_1e21_V_per_m2": -7.67, "asymmetry": 0.38, "isotope": "155Gd", "quadrupole_coupling_size_MHz": 235, "highest_NQR_line_MHz": 120}, "Sb": {"Vzz_1e21_V_per_m2": 6.51, "asymmetry": 0.33, "Vzz_axis": "along c", "isotope": "121Sb", "quadrupole_coupling_size_MHz": 85.5, "highest_NQR_line_MHz": 25.1}}}, "ground_state": {"method": "r²SCAN+rVV10", "program": "dft", "energy_above_hull_meV_per_atom": 4, "magnetic_order": "ferromagnetic"}, "notes_on_the_results": {"notes": ["By Löwdin's projections, Sb's p orbital along the axis of Vzz holds 1.25 electrons, and the two across it 1.27 each on average. These counts move charge from anions to cations, so they compare only between sites with like neighbours, and to about 0.03 electron. In our tests an imbalance of under 0.2 electron followed the gradient poorly.", "At Gd1 and Gd2, a coarser mesh of k-points may change the gradient by up to a quarter, or by 0.04 × 10²¹ V/m² where it is small.", "The remaining notes are on the crystal's structure and ground state.", "r²SCAN+rVV10 can choose the wrong magnetic order in a metal."]}, "run_times": {"this_property": ["r²SCAN+rVV10 single point with electric field gradients, 2 runs (16 atoms, spin-polarised): 93 s (288 k-points) and 2.0 min (490 k-points) on 16 vCPUs (AMD EPYC).", "r²SCAN+rVV10 single point (16 atoms, 288 k-points, spin-polarised): 1.7 min on 16 vCPUs (AMD EPYC).", "Together these used 84 vCPU-minutes."]}}